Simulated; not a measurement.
{"formula": "Mn3Pd4Zn", "space_group": "I4/mmm", "property": "relaxed structure and formation energy", "method": {"name": "r²SCAN", "program": "dft", "known_error": "On magnetic metals in our tests, it missed measured formation enthalpies by 0.08 eV per atom and volumes by 2% on average. Its competing phases and elements may have used any of our builds. Put on one zero, their energies agreed within 0.13 meV per atom in nine of ten, but about one magnetic run in fifty ended in another state."}, "notes": ["A learned potential took the relaxation's first steps, and DFT finished it. No distortion of lower symmetry was looked for, except any that an order of spins or orbitals brings, so the crystal may be unstable against one.", "The hull is built from a list of measured and predicted phases of these elements, in the same method. Most of those were relaxed by a learned potential and then loosely by DFT, which in a few left the potential's cell as it was.", "In our tests the cohesive energies of 22 transition metals missed by 0.4 eV per atom on average, and a compound carries its elements' errors in proportion.", "The states at the Fermi level are averaged over about 0.1 eV.", "A label such as Mn1 counts that element's sites, in the structure's order.", "The formation energy is relative to antiferromagnetic δ-Mn (lower in r²SCAN than its usual form), fcc Pd (ferromagnetic in r²SCAN, unlike the real metal; the moments lower that metal by about 10 meV per Pd atom) and hcp Zn.", "Our list of phases has no other structure of this formula, so none was compared.", "r²SCAN can give a metal moments that are too large, or that the real one lacks, and can choose the wrong order.", "r²SCAN's large moments on Mn made several metals' volumes over 5% too large in our tests."], "structure": {"cell": {"a": 4.056, "c": 14.152}, "sites": [["Mn", "2a", 0, 0, 0], ["Mn", "4e", 0, 0, 0.2507], ["Pd", "8g", 0, 0.5, 0.123], ["Zn", "2b", 0, 0, 0.5]], "relaxed_in": "r²SCAN", "before_relaxation": {"source": "a calculated one from the Alexandria database", "space_group": "I4/mmm", "cell": {"a": 4.155, "c": 13.824}, "sites": [["Mn", "2a", 0, 0, 0], ["Mn", "4e", 0, 0, 0.2504], ["Pd", "8g", 0, 0.5, 0.1244], ["Zn", "2b", 0, 0, 0.5]]}}, "values": {"formation_energy_eV_per_atom": -0.552, "energy_above_hull_meV_per_atom": 5, "cohesive_energy_eV_per_atom": 4.0, "band_gap_eV": 0.0, "states_at_fermi_level_per_eV_per_atom": 0.14, "unenhanced_sommerfeld_coefficient_mJ_per_K2_per_mol_of_atoms": 0.32, "density_g_per_cm3": 9.36, "volume_Å3_per_atom": 14.55, "magnetic_order": "antiferromagnetic", "kind_of_order_is_decided_in_this_method": true, "net_moment_μB_per_formula_unit": 0.0, "dimensions_of_bonding": 3, "is_polar": false, "nearest_neighbours_Å": {"Mn–Pd": 2.67, "Pd–Zn": 2.67}, "neighbours": {"Mn1": "8 Pd at 2.67 Å and 4 Zn at 2.87 Å [cuboctahedron]", "Mn2": "8 Pd (4 at 2.70 and 4 at 2.72 Å) and 4 Mn at 2.87 Å [cuboctahedron]", "Pd": "6 Mn (2 at 2.67, 2 at 2.70 and 2 at 2.72 Å), 2 Zn at 2.67 Å and 4 Pd at 2.87 Å [cuboctahedron]", "Zn": "8 Pd at 2.67 Å and 4 Mn at 2.87 Å [cuboctahedron]"}, "lowest_mixture_of_other_formulas": [{"formula": "MnPd", "space_group": "P4/mmm", "share_of_atoms": 0.75, "formation_energy_eV_per_atom": -0.544, "structure_is_from": "the Materials Project"}, {"formula": "PdZn", "space_group": "P4/mmm", "share_of_atoms": 0.25, "formation_energy_eV_per_atom": -0.596, "structure_is_from": "the Materials Project"}], "energy_above_that_mixture_meV_per_atom": 5}, "notes_on_the_results": {"notes": ["Its electrons could fill whole bands, but these overlap the next by at least 1.32 eV."]}, "run_times": {"relaxation_and_ground_state": ["The learned potential PET-OMat, first guess at the structure, which DFT may not use (8 atoms): 10 s on 4 vCPUs (AMD EPYC).", "r²SCAN single point, 7 runs (spin-polarised): from 8 s (8 atoms, 72 k-points) to 26 s (8 atoms, 800 k-points) on 4 vCPUs (AMD EPYC), summing to 1.8 min.", "r²SCAN single point, 6 runs (16 atoms, spin-polarised): from 9 s (144 k-points, light settings) to 24 s (360 k-points) on 16 vCPUs (AMD EPYC), summing to 84 s.", "r²SCAN relaxation, 6 runs (spin-polarised): from 10 s (8 atoms, 400 k-points, 4 steps) to 46 s (16 atoms, 360 k-points, 4 steps) on 16 vCPUs, summing to 2.6 min.", "r²SCAN single point with band energies (16 atoms, 392 k-points, bands at 111 k-points, spin-polarised): 34 s on 16 vCPUs (AMD EPYC).", "Together these used 81 vCPU-minutes."]}}